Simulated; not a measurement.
{"formula": "SiI4", "space_group": "Pa-3", "property": "relaxed structure and ground state", "method": {"name": "r²SCAN", "program": "dft", "spin_orbit_shift_from": {"band gap": "r²SCAN+SOC", "formation energy": "r²SCAN+SOC"}, "in_general": "The crystal is relaxed with density functional theory in a plane-wave PAW code, using r²SCAN, a meta-GGA functional, with spin. DFT starts from a learned potential's guess (PET-MAD or PET-OMat) where that lies near the starting structure, and from the starting structure too where the guess goes far. A few collinear magnetic orders are tried wherever a moment survives, and the relaxation keeps the starting symmetry unless such an order lowers it. All this is at 0 K, for perfectly ordered crystals, without zero-point energy, spin–orbit coupling, a Hubbard U or long-range dispersion forces.", "caveats": ["The edges weren't searched for, so the gap with spin–orbit coupling may be narrower."]}, "structure": {"cell": {"a": 12.306}, "sites": [["Si", "8c", 0.1318, 0.1318, 0.1318], ["I", "8c", 0.2462, 0.2462, 0.2462], ["I", "24d", 0.0102, 0.2466, 0.0242]], "relaxed_in": "r²SCAN", "starting_structure": "a measured one from the Crystallography Open Database", "before_relaxation": {"space_group": "Pa-3", "cell": {"a": 11.98}, "sites": [["Si", "8c", 0.1307, 0.1307, 0.1307], ["I", "8c", 0.2471, 0.2471, 0.2471], ["I", "24d", 0.0081, 0.248, 0.02]]}}, "values": {"volume_Å3_per_atom": 46.59, "density_g_per_cm3": 3.82, "formation_energy_eV_per_atom": -0.432, "cohesive_energy_eV_per_atom": 2.37, "band_gap_eV": 3.23, "least_direct_gap_eV": 3.23, "formation_energy_with_spin_orbit_eV_per_atom": -0.42, "band_gap_with_spin_orbit_eV": 3.01, "magnetic_order": "none"}, "measured": ["Measured at an unlisted temperature: a = 11.980 Å (Monatshefte für Chemie 131, 813, 2000; COD 1525681). The relaxed volume is 8.4% larger. In the measured cell, the relaxed fractional coordinates put every atom within 0.06 Å of its measured place."], "notes_on_the_results": {"notes": ["Relaxed SiI₄: space group Pa-3, 40 atoms in the primitive cell, 46.59 Å³ per atom, 3.82 g/cm³", "Neighbours: Si has 4 I (1 at 2.44 and 3 at 2.45 Å) [SiI₄ tetrahedron]. I1 has 1 Si at 2.44 Å. I2 has 1 Si at 2.45 Å.", "The strongest bonds, judged by their lengths, form separate SiI₄ groups, and the shortest contact between those is I–I at 4.31 Å.", "Formation energy: −0.432 eV per atom, from Si (space group Fd-3m) and solid I₂ (space group Cmce).", "Magnetism: no moments survive from a start with parallel spins.", "Band gap (r²SCAN): 3.23 eV, direct, at Γ.", "Band gap in r²SCAN, with spin–orbit coupling: 3.01 eV, against 3.23 eV without it. The edges weren't searched for, so the gap with it may be narrower. With it the least direct gap is 3.03 eV.", "In r²SCAN the coupling raises the formation energy by 0.012 eV per atom, to −0.420."]}, "run_times": {"this_calculation": ["r²SCAN single point, 2 runs (40 atoms): 15 s (4 k-points) and 1.9 min (2×2×2 k-mesh, spin-polarised) on 4 vCPUs (Intel Xeon).", "r²SCAN relaxation (40 atoms, 2×2×2 k-mesh, 6 steps): 2.1 min on 4 vCPUs (Intel Xeon 6975P-C).", "r²SCAN relaxation (40 atoms, 3×3×3 k-mesh, 2 steps): 27 s on 16 vCPUs (Intel Xeon).", "r²SCAN single point with band energies (40 atoms, 2×2×2 k-mesh, bands at 6 k-points): 26 s on 16 vCPUs (AMD EPYC).", "r²SCAN single point with band energies (40 atoms, 2×2×2 k-mesh, bands at 2 k-points): 65 s on 4 vCPUs (Intel Xeon).", "r²SCAN+SOC single point with band energies (40 atoms, 4 k-points, bands at 4 k-points): 7.0 min on 4 vCPUs (Intel Xeon Platinum 8259CL).", "r²SCAN+SOC single point with band energies (40 atoms, 4 k-points, bands at 4 k-points): 37 s on 16 vCPUs (AMD EPYC).", "Together these used 73 vCPU-minutes."]}}